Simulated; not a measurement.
{"formula": "ScTiTe4", "space_group": "P2/m", "property": "orbital make-up of the electronic states", "method": {"name": "r²SCAN+rVV10, with Löwdin's projections of the states", "program": "our DFT code", "known_error": "In our tests on 61 crystals, our DFT code and VASP agreed within 0.05 eV on a centre and 1 point on a share nine times in ten, but another choice of orbitals often changes a share by 10 to 60% of itself, and typically moves a centre by 0.1 eV, or by 0.3 for an early metal's d and 0.7 for a metal's p."}, "notes": ["Our DFT code projects the states on free atoms' orbitals, made orthogonal by Löwdin's method, and our own script averages over energy, so counts and shares are approximate.", "A shell's centre is the mean energy of the middle 80% of its filled states, over all its element's atoms, and its marks are the means around their 10% and 90% points. Its count includes its share of the bonds, so a formally empty shell has one too.", "Energies are from the Fermi level, and states are counted down to −17 eV. A shell may have gaps between its marks, so its centre is a mean and needn't be a level. Weight in a distant band can pull a mark far out, and the centre too.", "Densities of states are of both spins, and are converged to about 5%, except beside narrow peaks and in dips. Those at the Fermi level are averaged over about 0.1 eV, so beside a steep edge they take in its tail.", "The rest of the states lies in shells that aren't named, such as most elements' outer s, or in no orbital, as between the atoms. Most metals' empty p shells aren't projected on, so their neighbours' counts and shares take in part of that weight.", "The d shell of Sc is wide enough to take in part of the neighbours' states, so its weight in the filled states and at the Fermi level can be too high.", "These states are calculated without spin–orbit coupling, which would split Te 5p."], "structure": {"cell": {"a": 6.55, "b": 3.873, "c": 6.793, "beta": 90.14}, "sites": [["Sc", "1a", 0, 0, 0], ["Ti", "1f", 0, 0.5, 0.5], ["Te", "2m", 0.257, 0, 0.3441], ["Te", "2n", 0.2646, 0.5, 0.8199]], "relaxed_in": "r²SCAN+rVV10", "starting_structure": "a calculated one from the Alexandria database"}, "values": {"filled_shells": {"Sc 3d": {"electrons_per_atom": 1.8, "centre_eV": null, "lower_mark_eV": null, "upper_mark_eV": -0.6}, "Ti 3d": {"electrons_per_atom": 2.8, "centre_eV": -1.97, "lower_mark_eV": -5.2, "upper_mark_eV": -0.7}, "Te 5s": {"electrons_per_atom": 1.8, "centre_eV": -10.58, "lower_mark_eV": -11.4, "upper_mark_eV": -8.3}, "Te 5p": {"electrons_per_atom": 4.4, "centre_eV": -2.15, "lower_mark_eV": -3.9, "upper_mark_eV": -0.6}}, "states_at_the_fermi_level_per_eV_per_atom": 0.33, "mean_states_per_eV_per_atom_in_ranges_from_the_fermi_level": {"−1.5 to 0 eV": 0.91, "−0.3 to 0 eV": 0.4, "0 to 0.3 eV": 0.28, "0 to 1.5 eV": 0.51}, "shares_at_the_fermi_level_percent": {"Te 5p": 73, "Ti 3d": 15, "Sc 3d": 9, "Te 5s": 1, "the rest": 2}, "states_at_the_fermi_level_per_eV_per_atom_of_its_element": {"Sc 3d": 0.17, "Ti 3d": 0.29, "Te 5s": 0.006, "Te 5p": 0.36}}, "ground_state": {"method": "r²SCAN+rVV10", "program": "our DFT code", "energy_above_hull_meV_per_atom": 53, "magnetic_order": "none"}, "notes_on_the_results": {"notes": ["Part of Sc 3d lies far down, among the s bands, which pull its lower mark down to −6.9 eV, and can pull its centre too, which comes out at −1.82 eV, so neither is given as a value.", "Within 1.5 eV of the Fermi level the density of states, per eV and atom and averaged over about 0.1 eV, is highest (1.31) at −1.05 eV. It stays above half of that from −2.63 to −0.43 eV, which reaches beyond those 1.5 eV. Within 1.5 eV of the Fermi level it is lowest (0.18) at +0.60 eV."]}, "run_times": {"this_property": ["Our DFT code, r²SCAN+rVV10 single point with density of states (6 atoms, 324 k-points, 1,700-point k-mesh for the density of states): 29 s on 16 vCPUs (AMD EPYC)."]}}